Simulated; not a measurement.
{"formula": "RbCuCrF6", "space_group": "C2", "property": "effective masses", "method": {"name": "r²SCAN+U without spin–orbit coupling or phonons, as the bare bands' conductivity masses, averaged over each edge's carriers at 300 K", "program": "The DFT code and BoltzTraP2 26.3.1"}, "notes": ["A carrier's mass is the harmonic mean over directions.", "The distance to the next band is the least at one k-point, among the states within 0.1 eV of the edge.", "The moments are held in their order, which a real crystal may have lost at 300 K. Another order, even of nearly the same energy, can halve or double a heavy mass.", "Values are capped at 50 mₑ. A heavier mass is only rough, and the interpolation's noise can make it far too light.", "These masses can depend strongly on the U, and with the same U two codes differed by a quarter in one of our tests. Real carriers in such a crystal may hop as small polarons, which are left out.", "The remaining notes are on the crystal's structure and ground state.", "r²SCAN+U can choose the wrong magnetic order, or give one to a crystal that really has none."], "caution": "Some of these results are doubtful; see the notes after them.", "values": {"electron_mass_mₑ": "over 50", "electron_masses_by_direction_mₑ": {"along b": 39, "along a": 43, "normal to the ab plane": "over 50"}, "electron_density_of_states_mass_mₑ": 15, "effective_density_of_conduction_states_at_300_K_per_cm3": 1.5e+21, "distance_to_the_next_conduction_band_of_its_spin_eV": 0.31, "hole_mass_mₑ": "over 50", "hole_masses_by_direction_mₑ": {"at 8° from the normal to the ab plane": "over 50", "across that direction": "over 50"}, "hole_density_of_states_mass_mₑ": 19, "effective_density_of_valence_states_at_300_K_per_cm3": 2.2e+21, "distance_to_the_next_valence_band_of_its_spin_eV": 0.05}, "structure": {"cell": {"a": 9.938, "b": 10.535, "c": 6.962, "beta": 132.36}, "sites": [["Rb", "2a", 0, 0, 0], ["Rb", "2b", 0, 0.2676, 0.5], ["Cu", "4c", 0.0001, 0.6655, 0.253], ["Cr", "4c", 0.2495, 0.9193, 0.7481], ["F", "2a", 0, 0.3664, 0], ["F", "2a", 0, 0.7296, 0], ["F", "2b", 0, 0.5942, 0.5], ["F", "2b", 0, 0.9756, 0.5], ["F", "4c", 0.1973, 0.7892, 0.8811], ["F", "4c", 0.2068, 0.5519, 0.391], ["F", "4c", 0.2132, 0.8094, 0.5025], ["F", "4c", 0.2205, 0.5328, 0.0156]], "relaxed_in": "r²SCAN+U (U = 1 eV on Cr)", "starting_structure": "a calculated one from the Materials Project"}, "ground_state": {"method": "r²SCAN+U", "program": "dft", "energy_above_hull_meV_per_atom": 15, "magnetic_order": "antiferromagnetic"}, "notes_on_the_results": {"notes": ["Electrons: 39.1 mₑ along b, 43.0 along a and 3000 normal to the ab plane, with a harmonic mean of 61. Their density-of-states mass, with all bands and valleys, is 15.2 mₑ. At the edge's own wavevector, the next band of its spin lies 0.31 eV higher. Among the states within 0.1 eV of the edge, that vertical distance is no smaller.", "Holes: 190 mₑ at 8° from the normal to the ab plane and 160 across that direction, with a harmonic mean of 170. Their density-of-states mass, with all bands and valleys, is 19.5 mₑ. At the edge's own wavevector, the next band of its spin lies 0.09 eV lower. Among the states within 0.1 eV of the edge, that vertical distance falls to about 0.05 eV.", "The gap of these bands, 1.10 eV, is well under HSE06's, 4.19, but HSE06 can overstate the gaps of such compounds, so either may be the nearer.", "The magnetic cell is twice as large as the crystal's primitive cell. That folds the bands, so the next band can be the same one, brought from another wavevector.", "The remaining notes are on the crystal's structure and ground state.", "The crystal's relaxation began in space group Imma with 18 atoms in the primitive cell, and didn't keep that symmetry.", "The crystal lies 15 meV per atom above another structure of this formula, one built by analogy with a form of KCuCrF₆, in space group P2_1/c.", "The crystal has moments on Cu, which has no U, and in our tests on such compounds the gap in r²SCAN+U was typically a third of HSE06's."], "on_the_method": {"known_error": "We have no test on magnets or on bands as narrow as its electrons' and holes', whose masses depend strongly on the functional and the U, and whose real carriers often hop as small polarons."}}, "run_times": {"this_property": ["r²SCAN+U single point with band energies, 4 runs (36 atoms, 96 k-points, spin-polarised): from 50 s (bands at 33 k-points) to 4.7 min (bands at 320 k-points) on 16 vCPUs, summing to 12 min.", "BoltzTraP2, band interpolation and Boltzmann transport (36 atoms, 8 bands, 33 irreducible k-points): 3 s on 4 vCPUs (Intel Xeon).", "Together these used 3.3 vCPU-hours."]}}